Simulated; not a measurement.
{"material": "Li(110) on Mo₂C(110) (ζ-Fe₂N structure)", "family": "metal films on conducting carbides and nitrides", "design": {"metal": "Li(110)", "substrate": "Mo2C(110)"}, "interface": "Li(110) on Mo₂C(110) (ζ-Fe₂N structure)", "metal_structure": "bcc", "model": "A clean film on a clean face, at 0 K. It is strained to a common cell with at least six of its atoms to a layer, and never to a smaller one or a multiple of that, even where the two lattices match, so it usually meets the face at many different sites. The work of adhesion is the work to part them, or twice the metal's surface energy if that is less. The contact angle follows from it by the Young–Dupré equation.", "method": "r²SCAN+rVV10 with PAW at 450 eV, in the DFT code. The learned potential PET-MAD searched for the face's reconstruction and the film's placing, and DFT relaxed the lowest that it found, with the ceramic's lower half held and the film's outer layers rigid. There is no dipole correction. Each material's crystal and surface energy, and an insulator's band edges, were calculated once beforehand, and aren't among this design's timed runs.", "check_against_measurements": {"summary": "The work of adhesion was compared with published wetting, mostly read at second hand (Samsonov 1980, Xiao 1996, Nicholas 1998, Frage 2002, and others). Nearly all is of liquid drops, whose works were divided by 0.78, the median ratio of the liquids' measured tensions to the calculated surface energies. Only six pairs on these crystals were scored, too few for a verdict. Changes between Ag, Cu, Co and Ni on TiN were 0.89 J/m² off, against 1.68 for predicting none. The one change of substrate was 2.7 J/m² off, against a single doubtful angle for Co on ZrN, so the least change is supported only for a change of metal. On TiN and TiC, Ag, Cu, Co and Sn came out 0.5 to 1.2 J/m² too high. Pairs that reacted in the laboratory or were disputed were left out, though some are allowed here, such as Co on TiC. The angle was not scored, and the height is unchecked. Those six are all on the rock salt structure. Two that were found later, Cu on Mo₂C and Ag on Ti₂SnC, were missed by 0.1 and 0.2 J/m². The second was calculated to wet fully, so its value is just twice silver's surface energy. The other structures are unchecked, as are films of Sb, Bi and compounds.", "properties": {"work of adhesion": {"bar": "missed, with an error in a change of 1.30 J/m² where at most 0.45 was allowed, on 4 independent changes where 8 were needed", "least_change_taken_as_resolved": "1.5 J/m²"}}}, "caution": "Some of these results are doubtful; see the notes after them.", "work_of_adhesion_J_per_m2": 1.1, "work_to_part_J_per_m2": 2.4, "work_to_part_before_sides_relax_J_per_m2": 2.98, "work_to_part_by_PET_MAD_J_per_m2": 2.15, "given_back_as_sides_relax_J_per_m2": {"film": 0.4, "ceramic": 0.18}, "contact_angle_degrees": 0, "metal_surface_energy_J_per_m2": 0.55, "ceramic_surface_energy_mean_of_both_faces_J_per_m2": 3.33, "first_layer_above_highest_ceramic_atom_angstrom": 1.51, "first_layer_to_nearest_ceramic_atom": {"Li–Mo": {"least_angstrom": 2.75, "mean_angstrom": 2.85, "film_atoms": 9, "film_atoms_near_the_least": 9, "near_means_within_angstrom": 0.35}, "Li–C": {"least_angstrom": 2.02, "mean_angstrom": 2.82, "film_atoms": 9, "film_atoms_near_the_least": 4, "near_means_within_angstrom": 0.35}}, "in_the_top_angstrom_of_a_cell_of_the_bare_face": "4 Mo and 2 C", "area_angstrom2": 79.7, "film_principal_strains": [0.04, -0.0026], "angle_as_laid_between_film_shortest_in_plane_bond_and_face_shortest_repeat_degrees": 16.4, "k_mesh": [3, 3, 1], "crystals": ["Mo₂C is indexed in Pbcn, with a = 4.718 Å, b = 6.040 Å, c = 5.197 Å, as DFT relaxed it. It started from the Materials Project's entry mp-1552, which PET-MAD relaxed first."], "structure_relaxed_by_PET_MAD": {"cell_angstrom": [[-7.664, 5.197, 0.0], [-7.664, -5.197, 0.0], [0.0, 0.0, 29.632]], "elements": ["Mo", "Mo", "Mo", "Mo", "Mo", "Mo", "Mo", "Mo", "C", "C", "C", "C", "C", "C", "C", "C", "Mo", "Mo", "Mo", "Mo", "Mo", "Mo", "Mo", "Mo", "Mo", "Mo", "Mo", "Mo", "Mo", "Mo", "Mo", "Mo", "C", "C", "C", "C", "C", "C", "C", "C", "Mo", "Mo", "Mo", "Mo", "Mo", "Mo", "Mo", "Mo", "Mo", "Mo", "Mo", "Mo", "Mo", "Mo", "Mo", "Mo", "C", "C", "C", "C", "C", "C", "C", "C", "Mo", "Mo", "Mo", "Mo", "Mo", "Mo", "Mo", "Mo", "Li", "Li", "Li", "Li", "Li", "Li", "Li", "Li", "Li", "Li", "Li", "Li", "Li", "Li", "Li", "Li", "Li", "Li", "Li", "Li", "Li", "Li", "Li", "Li", "Li", "Li", "Li", "Li", "Li", "Li", "Li", "Li", "Li", "Li", "Li", "Li"], "positions_angstrom": [[-3.366, 2.209, 5.5], [-11.03, 2.209, 5.5], [-7.199, 0.388, 5.5], [-7.199, -4.809, 5.5], [-8.489, -2.085, 6.356], [-8.489, 3.112, 6.356], [-12.32, -0.514, 6.356], [-4.656, -0.514, 6.356], [-10.36, -1.188, 5.951], [-2.696, -1.188, 5.951], [-6.528, 3.788, 5.952], [-6.528, -1.41, 5.952], [-7.717, -3.892, 7.166], [-7.717, 1.306, 7.166], [-3.885, 1.293, 7.166], [-11.549, 1.293, 7.166], [-1.97, 0.374, 7.127], [-9.634, 0.374, 7.127], [-5.802, 2.224, 7.127], [-5.802, -2.974, 7.127], [-14.597, -0.432, 8.102], [-6.932, -0.432, 8.102], [-10.766, -2.167, 8.102], [-10.766, 3.03, 8.102], [-8.235, -2.992, 8.992], [-8.235, 2.206, 8.992], [-4.404, 0.393, 8.992], [-12.068, 0.393, 8.992], [-5.556, 3.013, 9.909], [-5.556, -2.185, 9.909], [-9.388, -0.414, 9.909], [-1.724, -0.414, 9.909], [-7.485, 3.898, 9.95], [-7.485, -1.299, 9.95], [-11.317, -1.299, 9.95], [-3.652, -1.299, 9.95], [-4.817, 1.296, 10.855], [-12.48, 1.292, 10.859], [-8.648, -3.894, 10.856], [-8.648, 1.302, 10.859], [-6.741, 0.404, 10.901], [-14.405, 0.405, 10.9], [-10.573, -3.004, 10.898], [-10.573, 2.191, 10.896], [-11.737, -0.411, 11.821], [-4.066, -0.402, 11.809], [-7.904, -2.195, 11.818], [-7.902, 3.004, 11.812], [-5.296, 2.204, 12.706], [-5.303, -3.013, 12.712], [-1.47, 0.405, 12.709], [-9.147, 0.397, 12.709], [-14.121, -0.376, 13.697], [-6.459, -0.382, 13.674], [-10.293, -2.212, 13.713], [-10.29, 2.978, 13.683], [-12.211, -1.293, 13.717], [-4.547, -1.297, 13.675], [-8.382, -1.304, 13.696], [-8.379, 3.899, 13.687], [-9.532, -3.891, 14.667], [-9.532, 1.311, 14.655], [-5.705, 1.275, 14.651], [-13.369, 1.288, 14.685], [-7.616, -3.074, 14.511], [-7.612, 2.126, 14.496], [-3.783, 0.476, 14.501], [-11.447, 0.481, 14.538], [-8.751, -0.347, 15.439], [-1.125, -0.375, 15.442], [-4.996, 2.95, 15.442], [-4.957, -2.215, 15.426], [-17.619, 7.403, 16.421], [-14.884, 3.077, 17.166], [-13.783, 5.594, 16.46], [-12.105, 2.007, 17.927], [-11.133, 4.79, 17.143], [-17.63, 2.204, 16.438], [-7.422, 2.892, 17.16], [-13.848, 0.355, 16.481], [-18.689, 4.624, 17.132], [-18.876, 5.324, 19.683], [-16.764, 3.266, 19.196], [-15.914, 5.823, 18.605], [-14.02, 1.79, 19.602], [-13.13, 4.511, 19.192], [-11.992, 7.321, 18.585], [-9.96, 3.166, 19.202], [-8.649, 5.589, 18.398], [-6.214, 4.122, 19.068], [-17.208, 5.865, 21.676], [-14.653, 4.133, 21.676], [-13.802, 7.02, 21.676], [-12.098, 2.4, 21.676], [-11.247, 5.288, 21.676], [-18.06, 2.978, 21.676], [-8.692, 3.555, 21.676], [-15.505, 1.245, 21.676], [-20.615, 4.71, 21.676], [-18.911, 5.288, 24.132], [-16.357, 3.555, 24.132], [-15.505, 6.443, 24.132], [-13.802, 1.823, 24.132], [-12.95, 4.71, 24.132], [-12.099, 7.598, 24.132], [-10.395, 2.978, 24.132], [-9.544, 5.865, 24.132], [-6.989, 4.133, 24.132]]}, "structure_relaxed_by_DFT": {"cell_angstrom": [[-7.664, 5.197, 0.0], [-7.664, -5.197, 0.0], [0.0, 0.0, 29.632]], "elements": ["Mo", "Mo", "Mo", "Mo", "Mo", "Mo", "Mo", "Mo", "C", "C", "C", "C", "C", "C", "C", "C", "Mo", "Mo", "Mo", "Mo", "Mo", "Mo", "Mo", "Mo", "Mo", "Mo", "Mo", "Mo", "Mo", "Mo", "Mo", "Mo", "C", "C", "C", "C", "C", "C", "C", "C", "Mo", "Mo", "Mo", "Mo", "Mo", "Mo", "Mo", "Mo", "Mo", "Mo", "Mo", "Mo", "Mo", "Mo", "Mo", "Mo", "C", "C", "C", "C", "C", "C", "C", "C", "Mo", "Mo", "Mo", "Mo", "Mo", "Mo", "Mo", "Mo", "Li", "Li", "Li", "Li", "Li", "Li", "Li", "Li", "Li", "Li", "Li", "Li", "Li", "Li", "Li", "Li", "Li", "Li", "Li", "Li", "Li", "Li", "Li", "Li", "Li", "Li", "Li", "Li", "Li", "Li", "Li", "Li", "Li", "Li", "Li", "Li"], "positions_angstrom": [[-3.366, 2.209, 5.5], [-11.03, 2.209, 5.5], [-7.199, 0.388, 5.5], [-7.199, -4.809, 5.5], [-8.489, -2.085, 6.356], [-8.489, 3.112, 6.356], [-12.32, -0.514, 6.356], [-4.656, -0.514, 6.356], [-10.36, -1.188, 5.951], [-2.696, -1.188, 5.951], [-6.528, 3.788, 5.952], [-6.528, -1.41, 5.952], [-7.717, -3.892, 7.166], [-7.717, 1.306, 7.166], [-3.885, 1.293, 7.166], [-11.549, 1.293, 7.166], [-1.97, 0.374, 7.127], [-9.634, 0.374, 7.127], [-5.802, 2.224, 7.127], [-5.802, -2.974, 7.127], [-14.597, -0.432, 8.102], [-6.932, -0.432, 8.102], [-10.766, -2.167, 8.102], [-10.766, 3.03, 8.102], [-8.235, -2.992, 8.992], [-8.235, 2.206, 8.992], [-4.404, 0.393, 8.992], [-12.068, 0.393, 8.992], [-5.556, 3.013, 9.909], [-5.556, -2.185, 9.909], [-9.388, -0.414, 9.909], [-1.724, -0.414, 9.909], [-7.485, 3.898, 9.95], [-7.485, -1.299, 9.95], [-11.317, -1.299, 9.95], [-3.652, -1.299, 9.95], [-4.813, 1.298, 10.866], [-12.476, 1.291, 10.87], [-8.644, -3.891, 10.866], [-8.645, 1.305, 10.87], [-6.75, 0.416, 10.889], [-14.414, 0.414, 10.888], [-10.581, -3.009, 10.892], [-10.582, 2.185, 10.89], [-11.728, -0.405, 11.82], [-4.058, -0.394, 11.807], [-7.896, -2.197, 11.817], [-7.896, 3.006, 11.812], [-5.365, 2.214, 12.695], [-5.373, -2.996, 12.692], [-1.54, 0.401, 12.693], [-9.212, 0.392, 12.694], [-14.177, -0.359, 13.659], [-6.517, -0.357, 13.63], [-10.35, -2.224, 13.661], [-10.348, 2.97, 13.642], [-12.261, -1.271, 13.684], [-4.603, -1.27, 13.64], [-8.436, -1.31, 13.668], [-8.433, 3.89, 13.66], [-9.6, -3.894, 14.656], [-9.599, 1.3, 14.644], [-5.774, 1.295, 14.656], [-13.441, 1.299, 14.683], [-7.682, -3.068, 14.53], [-7.68, 2.131, 14.522], [-3.853, 0.484, 14.528], [-11.517, 0.486, 14.576], [-8.819, -0.38, 15.405], [-1.196, -0.402, 15.398], [-5.054, 3.001, 15.405], [-5.014, -2.177, 15.373], [-17.619, 7.404, 16.41], [-14.95, 3.034, 17.179], [-13.825, 5.608, 16.457], [-12.096, 1.928, 17.842], [-11.18, 4.76, 17.16], [-17.657, 2.199, 16.432], [-7.469, 2.896, 17.157], [-13.91, 0.356, 16.475], [-18.748, 4.605, 17.157], [-18.887, 5.284, 19.703], [-16.754, 3.257, 19.23], [-15.934, 5.841, 18.633], [-13.961, 1.754, 19.62], [-13.156, 4.476, 19.187], [-11.982, 7.301, 18.651], [-10.051, 3.1, 19.301], [-8.72, 5.56, 18.482], [-6.263, 4.073, 19.129], [-17.205, 5.868, 21.68], [-14.65, 4.136, 21.68], [-13.799, 7.024, 21.68], [-12.096, 2.404, 21.68], [-11.244, 5.291, 21.68], [-18.057, 2.981, 21.68], [-8.689, 3.558, 21.68], [-15.502, 1.248, 21.68], [-20.612, 4.714, 21.68], [-18.908, 5.291, 24.136], [-16.354, 3.558, 24.136], [-15.502, 6.446, 24.136], [-13.799, 1.826, 24.136], [-12.947, 4.714, 24.136], [-12.096, 7.601, 24.136], [-10.392, 2.981, 24.136], [-9.541, 5.868, 24.136], [-6.986, 4.136, 24.136]]}, "work_of_adhesion_is_capped": "The calculated work to part is larger than the metal's own work of cohesion, so the work of adhesion is the latter. The work to part is the interface's, and a margin of under about 0.1 J/m² doesn't settle which would break first.", "notes_on_the_results": {"warnings": ["The first layer's atoms have moved sideways against one another by 1.1 Å in rms, so that layer has turned or rearranged under the rest of the film, and the results are for that structure. In PET-MAD this placing takes 2.15 J/m² to part, against a median of 2.13 for all 16."]}, "run_times": ["search of a film's placings with PET-MAD (108 atoms): 198 s on 16 vCPUs (AMD EPYC).", "r²SCAN+rVV10 relaxation of a slab, 6 runs (36 to 108 atoms): 15 to 333 s each on 16 vCPUs (AMD EPYC, Intel Xeon)."]}